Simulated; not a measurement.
{"material": "amorphous Hf₂Nd₂O₇ on 4H-SiC", "family": "amorphous insulators on GaN and silicon carbide", "design": {"channel": "4H-SiC", "host": "Nd", "guest": "Hf", "share": 0.5, "nitrogen": 0}, "what": "band alignment of amorphous Hf₂Nd₂O₇ on 4H-SiC(0001)", "method": "The line-up is the mean of 10 stacks in r²SCAN, and the insulator's edges are the median of 6 vibrating cells in dielectric-dependent PBE0. All were quenched with the learned potential PET-MAD. The channel's edges are HSE06's, with spin–orbit coupling. The code is our DFT code, but for the channel's lattice and spin–orbit shift and the permittivity, which are VASP's. The interfaces are abrupt, with no interlayer. A stack has a gap if r²SCAN gives it over 0.3 eV at its one k-point. The others are averaged in, and the barriers are unsound if they are the majority. The optical permittivity is from r²SCAN in VASP.", "check_against_measurements": {"summary": "Barriers for holes were compared with 18 photoemission values from three groups, mostly of simple oxides on GaN. A change of insulator within one group's values was 0.63 eV off, against 1.03 eV for predicting no change, but among the metal oxides alone it was hardly better than predicting no change. Barriers for electrons failed the same check (1.6 eV off, no better than no change), and oxynitrides, the interface's own dipole and the other properties are unchecked.", "properties": {"barrier for holes": {"bar": "missed, with an error in a change of 0.63 eV, where 0.5 was allowed and predicting no change gives 1.03", "least_change_taken_as_resolved": "0.65 eV"}}, "failed": {"barrier for electrons": "an error in a change of 1.63 eV, against a bar of 0.50 and 1.60 for predicting no change"}}, "known_limit": "Against 12 measured cases on GaN and SiC, ten of this method's conduction edges were within about 0.8 eV, as often high as low. MgO's was about 3 eV too low, and that of an oxide of Al and Ti 1.5 eV too high. So a change in the barrier for electrons between insulators was no better than predicting none. Where our DFT code holds a lanthanide's 4f shell in the core, it uses pslibrary's PAW files with an added f projector. That projector was set by agreement with VASP, so a repeat in VASP isn't wholly independent.", "caveats": ["The learned potential treated Nd as La. DFT has Nd with its 4f shell in the core, so the edges leave out any 4f levels.", "By our own rule, a cell is partly crystallised if its cations' strongest Bragg peak is over half a perfect crystal's. Glassy ones have 0.15 to 0.4 of it, and some lie between.", "The hybrid's gaps of these glasses can miss those of real films by about 2 eV either way. Silica's is 9.9 eV against a measured 8.9 (Afanas'ev and Stesmans, 2000), and MgO's barriers on GaN are 2.3 eV for holes and 0.1 for electrons, against a measured 1.2 and 2.8 (Supardan and colleagues, 2019)."], "against_photoemission": "This very pair wasn't compared. In the check's Al₂Hf₂O₇ on 4H-SiC, the insulator's conduction edge over the channel's valence edge is 0.24 eV below one group's measured value, and the barrier for holes is 1.01 eV above one group's measured value. In the check's HfO₂ on 4H-SiC, the insulator's conduction edge over the channel's valence edge is 0.23 eV above one group's measured value, and the barrier for holes is 0.57 eV above one group's measured value. This design may miss by another amount.", "percent_of_stacks_with_a_gap": 100.0, "channel_gap_ev": 3.137, "values": {"electron_barrier_ev": 0.499, "hole_barrier_ev": 2.013, "insulator_gap_ev": 5.649, "density_g_cm3": 7.869, "optical_permittivity": 4.094}, "standard_errors_of_sampling": {"electron_barrier_ev": 0.15, "hole_barrier_ev": 0.143, "insulator_gap_ev": 0.101, "density_g_cm3": 0.037, "optical_permittivity": 0.013}, "partly_crystallised_but_counted_with_the_rest": {"stacks": "1 of 10", "cells_of_the_glass": "1 of 6"}, "definitions": "The barrier for holes is the channel's valence edge less the insulator's, and that for electrons is the insulator's conduction edge less the channel's. By our own rule, the glass's valence edge passes over one filled level for every 20 anions, which in oxides usually puts it 0.2 to 0.7 eV under the highest, and with nitrogen can put it further. Its conduction edge passes over up to as many empty levels that are spread over fewer than ten atoms.", "run_times": ["r²SCAN and HSE06 on the channel's crystal in our DFT code (8 atoms): 8 s on 16 vCPUs (Intel Xeon).", "melt, quench and vibrations of the glass with PET-MAD, 6 runs (99 atoms): 936 to 2,551 s each on 4 vCPUs (AMD EPYC, Intel Xeon).", "r²SCAN relaxation of the glass in our DFT code, 6 runs (99 atoms): 188 to 785 s each on 16 vCPUs (AMD EPYC, Intel Xeon).", "levels of the glass in our DFT code, once with HSE06 and twice with dielectric-dependent PBE0, 6 runs (99 atoms): 411 to 823 s each on 16 vCPUs (AMD EPYC, Intel Xeon).", "melt and quench of the insulator on the channel with PET-MAD, 10 runs (268 atoms): 1,290 to 2,405 s each on 16 vCPUs (AMD EPYC).", "r²SCAN relaxation of the stack in our DFT code, 10 runs (364 atoms): 266 to 1,023 s each on 16 vCPUs (AMD EPYC, Intel Xeon)."]}